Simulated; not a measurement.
{"formula": "ScZn12", "space_group": "I4/mmm", "property": "Bader charges", "method": {"name": "r²SCAN, with Bader's analysis of the density", "program": "our DFT code", "known_error": "In our tests on over 100 crystals, our DFT code's and VASP's mean charges of an element differed by 0.01 e in the median, and by about 0.3 e at most, in perchlorates, where our DFT code's match a calculation with all the electrons."}, "notes": ["Sites are numbered by element in the order of the structure's list, and are given only where an element's atoms differ by 0.05 e or more.", "A Bader charge is not an oxidation state: in a salt it's usually smaller, and in an alloy it also counts how the atoms share the space.", "Our own script averages the atoms' charges, and gives any maximum of the density on a bond between two like atoms of a non-metal or metalloid to those atoms.", "Electrons between the atoms, as in an electride, count as an atom's unless the density has a maximum there."], "structure": {"cell": {"a": 8.656, "c": 5.095}, "sites": [["Sc", "2a", 0, 0, 0], ["Zn", "8f", 0.25, 0.25, 0.25], ["Zn", "8i", 0.3519, 0, 0], ["Zn", "8j", 0.2858, 0.5, 0]], "relaxed_in": "r²SCAN", "starting_structure": "a measured one from the Crystallography Open Database"}, "values": {"mean_charges_e": {"Sc": 1.52, "Zn": -0.13}, "charges_of_unlike_sites_e": {"Zn1": -0.14, "Zn2": -0.07, "Zn3": -0.17}, "mean_basin_volumes_Å3": {"Sc": 12.7, "Zn": 14.8}}, "ground_state": {"method": "r²SCAN", "program": "our DFT code", "energy_above_hull_meV_per_atom": 0, "magnetic_order": "none"}, "run_times": {"this_property": ["Our DFT code, r²SCAN single point with Bader charges (13 atoms, 500 k-points): 73 s on 4 vCPUs (Intel Xeon)."]}}